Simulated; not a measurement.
{"formula": "SrO2", "space_group": "I4/mmm", "property": "Raman spectrum", "method": {"name": "harmonic modes at Γ, from force constants, Born charges and Raman tensors by perturbation theory in r²SCAN, with Placzek's formula for a powder's areas at 532 nm and 300 K, off resonance", "program": "The DFT code, with our own scripts for the modes, their symmetries and their areas", "known_error": "In our tests on 40 insulators, half of 110 measured Raman lines were met within 1.4%, and nine in ten within 7%; the line of largest area was the one that is measured strongest in 8 of 10 crystals (whose spectra we took from memory), and no efficiency was set against a measured one."}, "notes": ["Strongest means of largest area. Widths aren't calculated, and a narrow line may stand taller.", "The remaining notes are on the crystal's structure and ground state.", "A real form can lie above another if it is made at high pressure or temperature. DFT can also misrank two forms, as r²SCAN puts rutile above anatase, and hcp Co above bcc.", "The gap in r²SCAN is typically 20 to 30% too narrow, by our tests."], "caution": "Some of these results are doubtful; see the notes after them.", "structure": {"cell": {"a": 3.538, "c": 6.675}, "sites": [["Sr", "2a", 0, 0, 0], ["O", "4e", 0, 0, 0.3885]], "relaxed_in": "r²SCAN", "starting_structure": "a measured one from the Crystallography Open Database"}, "values": {"lines_allowed_by_symmetry": 2, "strongest_line_cm-1": 114, "strongest_line_percent_of_area": 59, "strongest_line_efficiency_1e-9_per_cm_per_sr": 200, "total_efficiency_1e-9_per_cm_per_sr": 330, "lines": [{"frequency_cm-1": 114, "symmetry": "Eg", "area_percent_of_strongest": 100, "kinetic_energy_and_motion": "O 100%; turns O₂ groups"}, {"frequency_cm-1": 928, "symmetry": "A1g", "area_percent_of_strongest": 69, "kinetic_energy_and_motion": "O 100%; stretches O–O"}], "optical_modes_by_where_symmetry_allows_them": {"Raman": "A1g + Eg", "infrared": "A2u + Eu"}, "mean_electronic_permittivity": 3.1}, "measured": ["The measured highest Raman-active phonon that isn't an LO mode is 865 cm⁻¹, by Raman scattering (de Waal et al., Journal of Raman Spectroscopy, 1998).", "A measured frequency includes anharmonicity, which a harmonic one leaves out, and a mode that the measurement doesn't see can lie higher."], "ground_state": {"method": "r²SCAN", "program": "dft", "energy_above_hull_meV_per_atom": 9, "magnetic_order": "none"}, "notes_on_the_results": {"notes": ["In its harmonic spectrum, by frozen waves, a mode at Γ or on the zone's boundary is too soft, beside the calculation's noise, to be sure of its frequency or that it's real.", "The remaining notes are on the crystal's structure and ground state.", "The crystal lies 9 meV per atom above another structure of this formula, one from OQMD in space group C2/c."]}, "run_times": {"this_property": ["r²SCAN DFPT Γ-point phonons, permittivity and Born charges with their ground state (3 atoms, 200 k-points, further k-points of its own for the field's response): 6 s on 4 vCPUs (AMD EPYC).", "r²SCAN DFPT Raman tensors and χ⁽²⁾ with their ground state (3 atoms, 5×5×5 k-mesh, 7×7×7 k-mesh for the density and further k-points of its own for the field's response): 10 s on 16 vCPUs (AMD EPYC).", "Together these used 3.1 vCPU-minutes."]}}